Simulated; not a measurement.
{"formula": "Cr3Ga", "space_group": "Pm-3n", "property": "relaxed structure and ground state", "method": {"name": "r²SCAN", "program": "dft", "in_general": "The crystal is relaxed with density functional theory in a plane-wave PAW code, using r²SCAN, a meta-GGA functional, with spin. DFT starts from a learned potential's guess (PET-MAD or PET-OMat) where that lies near the starting structure, and from the starting structure too where the guess goes far. A few collinear magnetic orders are tried wherever a moment survives, and the relaxation keeps the starting symmetry unless such an order lowers it. All this is at 0 K, for perfectly ordered crystals, without zero-point energy, spin–orbit coupling, a Hubbard U or long-range dispersion forces.", "caveats": ["In our tests r²SCAN made most magnetic metals' net moments too large, a few by over half. A weak moment can be several times too large, and even a large one may not be real.", "r²SCAN puts the magnetic metals Cr, Fe and Co too low in energy beside many of their compounds, so one that has been made can seem unstable, most of all where that element is among its competing phases. In our tests, the formation energies of CoSb, Co₂P, Zr₂Co, HfCo₂, FeGe, FeSi and Cr₃Si lay about 0.1 to 0.2 eV per atom above measured ones, but those of Pt's alloys with Cr or Fe (CrPt₃, FePt, FePt₃ and Fe₃Pt) lay about as far below."]}, "notes": ["r²SCAN puts the magnetic metals Cr, Fe and Co too low in energy beside many of their compounds, so one that has been made can seem unstable, most of all where that element is among its competing phases. In our tests, the formation energies of CoSb, Co₂P, Zr₂Co, HfCo₂, FeGe, FeSi and Cr₃Si lay about 0.1 to 0.2 eV per atom above measured ones, but those of Pt's alloys with Cr or Fe (CrPt₃, FePt, FePt₃ and Fe₃Pt) lay about as far below.", "In our tests r²SCAN made most magnetic metals' net moments too large, a few by over half. A weak moment can be several times too large, and even a large one may not be real."], "values": {"volume_Å3_per_atom": 14.34, "density_g_per_cm3": 6.53, "formation_energy_eV_per_atom": -0.007, "cohesive_energy_eV_per_atom": 3.33, "band_gap_eV": 0.0, "magnetic_order": "antiferromagnetic", "net_spin_moment_μB_per_formula_unit": 0.0, "largest_atomic_spin_moment_μB": 2.96}, "structure": {"cell": {"a": 4.859}, "sites": [["Cr", "6c", 0.25, 0, 0.5], ["Ga", "2a", 0, 0, 0]], "relaxed_in": "r²SCAN", "starting_structure": "a measured one from the Crystallography Open Database", "before_relaxation": {"space_group": "Pm-3n", "cell": {"a": 4.652}, "sites": [["Cr", "6c", 0.25, 0, 0.5], ["Ga", "2a", 0, 0, 0]]}}, "measured": ["Measured at an unlisted temperature: a = 4.652 Å (Girgis, Journal of the Less-Common Metals 65, 1, 1979; COD 1524415). The relaxed volume is 13.9% larger."], "notes_on_the_results": {"notes": ["Relaxed Cr₃Ga: space group Pm-3n, 8 atoms in the primitive cell, 14.34 Å³ per atom, 6.53 g/cm³", "Neighbours: Cr has 10 Cr (2 at 2.43 and 8 at 2.98 Å) and 4 Ga at 2.72 Å. Ga has 12 Cr at 2.72 Å [icosahedron].", "Formation energy: −0.007 eV per atom, from antiferromagnetic bcc Cr (space group Im-3m) and α-Ga (space group Cmce).", "Magnetism: antiferromagnetic, with no net moment. Spins are opposed in all of the Cr–Cr pairs at 2.43 Å and in half at 2.98 Å. The spins form alternating (111) layers, 1.4 Å apart. The moments within atomic spheres, whose radii are about 0.4 of each atom's shortest bond and so grow with it, are Cr ±2.96 μB.", "This is the lowest state found from 24 collinear starts. On one structure close to the final one, rougher runs with fewer k-points give the states these energies in meV per Cr, by the share of Cr–Cr pairs that are opposed: this order (all at 2.43 Å and half at 2.98 Å), −719; 2/3 at 2.43 Å and 2/3 at 2.98 Å, −584; half at 2.43 Å and half at 2.98 Å, −385; 1/3 at 2.43 Å and 1/3 at 2.98 Å, −250; parallel (1.8 μB on Cr), 0. With each relaxed and with the full k-points, this state lies 204 meV per Cr below the state without moments. The list leaves out further states, from −229 up.", "This order strains the crystal by up to 0.2% and shifts atoms by up to 0.09 Å, which is averaged out in the structure above.", "Band gap (r²SCAN): none, so it is a metal. The density of states at the Fermi level, averaged over about 0.1 eV, is 0.41 per eV per atom."]}, "run_times": {"this_calculation": ["r²SCAN single point, 25 runs: from 3 s (8 atoms, 432 k-points, light settings) to 35 s (16 atoms, 250 k-points, spin-polarised, light settings) on 4 vCPUs, summing to 6.5 min.", "r²SCAN single point, 9 runs (16 atoms, spin-polarised): from 7 s (5×5×5 k-mesh, light settings) to 18 s (384 k-points) on 16 vCPUs, summing to 94 s.", "r²SCAN relaxation, 2 runs (8 atoms, 500 k-points): 5 s (5 steps) and 7 s (2 steps) on 4 vCPUs (AMD EPYC).", "r²SCAN relaxation, 8 runs (spin-polarised): from 9 s (8 atoms, 500 k-points, 6 steps) to 32 s (16 atoms, 6×6×6 k-mesh, 9 steps) on 16 vCPUs, summing to 2.5 min.", "r²SCAN single point with band energies (8 atoms, 686 k-points, bands at 213 k-points, spin-polarised): 23 s on 16 vCPUs (AMD EPYC).", "Together these used 99 vCPU-minutes."]}}